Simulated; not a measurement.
{"property": "how strain changes a hop's barrier", "host": "quartz-type GeO2", "formula": "GeO2", "defect": "an interstitial B", "symbol": "B_i", "method": "Plane-wave PAW DFT, in a supercell of 126 sites with one k-point away from Γ, Gaussian smearing of 0.01 eV and no symmetry, at 0 K and without vibrations, dispersion or spin–orbit coupling. The starts are the lowest form and the highest saddle of the lowest path for long-range travel that a search with elastic bands had found in r²SCAN, without strain and with an older build. r²SCAN relaxed the atoms to 0.005 eV/Å without strain, and to 0.01 at each strain of the series. The saddle, to twice those forces, came from a minimum-mode search that tested its curvature and order once but not its ends, and was mostly followed by relaxations across that mode and our own Newton steps along it. HSE06 and PBEsol each moved the atoms again, without strain. Each method has its own lattice and elastic constants, and its cutoff's middle is 570 eV in r²SCAN, 510 eV in HSE06 and 510 eV in PBEsol. Each relaxed cell was searched for lower electronic states. A strained one starts from the unstrained structure and magnetic order, so another form may come lower under strain. Dipoles come from the stress less the perfect supercell's, averaged over the defect's own symmetry. Charged formation energies have Kumagai and Oba's correction, with r²SCAN's static permittivity and its slope in the strain. Their dipoles take the band edge's own slope, in place of the program's estimated offset. A barrier is a plain difference of energies.", "known_error": "This kind missed its check against measurements. The main methods missed five measured migration volumes, all small, by 93% of their mean size on average. Only one was in a host with a gap, germanium, where r²SCAN has the right sign but over twice the size. No saddle's anisotropy was checked. A migration volume can depend on the supercell's size, mostly in oxides and Ge. In r²SCAN a larger supercell changed 13 of 77 migration volumes by over 10% and 0.5 Å³, with a median of 19% among those. Ten of them were among the 32 in oxides, and two among the five in Ge.", "definitions": "Strain and stress are positive in tension. The conventional cell's a lies along x and its b in the plane of x and y, and tensors are listed as xx, yy, zz, yz, xz and xy. The elastic dipole is minus the formation energy's slope in the strain, with the atoms' chemical potentials fixed. The relaxation volume is that energy's slope in the pressure, where 1 Å³ is 6.24 meV/GPa. It's the crystal's change of volume at a fixed number of sites. An atom's listed neighbours are only its nearest, and may leave out bonds that are over about a tenth longer. A charged defect's values depend on where its electrons go, and have the Fermi level tied to the valence band's top unless they name the conduction band. Where a strain splits either edge, dipoles and slopes take its mean. The barrier is the saddle's energy over the lowest form's, which needn't lie beside it, and leaves out the defect's formation. The migration dipole is the saddle's less the mean over the lowest form's orientations, and a positive migration volume means that pressure raises the barrier. Under biaxial strain the crystal is a film on the named plane with a free face, and under uniaxial stress a bar along the named direction with free sides, both by linear elasticity. Slopes are for the printed orientation under each equivalent plane or direction. The series takes at each sign the one that lowers the energy most, as if the defect could turn, and does so for the form and the saddle separately, so it gives the easiest copy of this hop, which needn't be enough for long-range travel. The barrier's slopes hold only while a strain splits the lowest form's orientations by less than kT.", "notes": ["This charge needn't be the stable one at a given Fermi level."], "host_crystal": {"space_group": "P3_121", "a_b_c_Å": {"r²SCAN": [4.987, 4.987, 5.675], "HSE06": [5.066, 5.066, 5.698], "PBEsol": [4.989, 4.989, 5.691]}, "volume_per_atom_Å3": {"r²SCAN": 13.58, "HSE06": 14.07, "PBEsol": 13.63}, "bulk_modulus_GPa": {"r²SCAN": 40, "HSE06": 37, "PBEsol": 36}, "elastic_constants_in_r²SCAN_GPa": {"C11": 62, "C12": 24, "C13": 25, "C33": 111, "C44": 34, "C66": 19}, "band_gap_eV": {"r²SCAN": 4.22, "HSE06": 5.51, "PBEsol": 3.38}, "gap_under_pressure_meV_per_GPa": {"r²SCAN": 41.7, "HSE06": 56.0, "PBEsol": 31.1}}, "lowest_form": {"charge": 1, "net_spin_μB": 0, "structure_in_r²SCAN": {"point_group_within_0.1_Å": "1", "in_words": "One B lies between the sites, with 3 O at 1.34 to 1.45 Å. One O has 1 B at 1.45 Å, 1 Ge at 1.83 Å and 1 Ge at 2.01 Å, and lies 0.67 Å from a site of O, which in the perfect crystal has 2 neighbours at a mean 1.75 Å. One Ge lies between the sites, with 1 O at 1.77 Å and 1 O at 2.01 Å. A site of Ge, which in the perfect crystal has 4 neighbours at a mean 1.75 Å, is empty, with 1 O at 1.35 Å, 2 O at 1.65 to 1.69 Å and 1 O at 1.87 Å from its middle. The host's other largest moves are O by 0.59 Å and O by 0.32 Å.", "nearest_atoms_Å": ["O -0.01 0.76 -0.39", "Ge -1.53 -0.30 0.40", "B 1.18 -0.04 -0.17", "O 1.58 -0.75 -1.23", "O 1.72 0.01 1.07", "O -0.48 -1.68 0.79", "Ge -0.36 1.94 -1.75", "O -3.94 0.04 1.62"]}, "Bader_charges_and_volumes_in_r²SCAN": "B +2.44 e and 1.4 Å³; O -1.45 e and 13.5 Å³; Ge +1.39 e and 16.8 Å³; the perfect host's Ge +2.56 e and 7.6 Å³; the perfect host's O -1.28 e and 16.6 Å³", "elastic_dipole_eV": {"r²SCAN": [7.3, 0.6, 0.0, -2.0, -3.1, 1.5], "HSE06": [5.8, 0.0, -0.6, -2.6, -4.0, 1.7], "PBEsol": [6.2, 1.0, 0.2, -2.0, -3.2, 1.1]}, "relaxation_volume_Å3": {"r²SCAN": 13.2, "HSE06": 9.7, "PBEsol": 13.4}, "relaxation_volume_with_the_Fermi_level_at_the_conduction_band_Å3": {"r²SCAN": 19.9, "HSE06": 18.6, "PBEsol": 18.3}}, "saddle": {"charge": 1, "net_spin_μB": 0, "structure_in_r²SCAN": {"point_group_within_0.1_Å": "1", "in_words": "One B lies between the sites, with 2 O at 1.33 to 1.35 Å. One O lies between the sites, with 2 Ge at 1.77 to 1.79 Å. A site of O, which in the perfect crystal has 2 neighbours at a mean 1.75 Å, is empty, with 2 Ge at 1.26 to 1.38 Å from its middle. The host's other largest moves are Ge by 0.73 Å, Ge by 0.71 Å, O by 0.70 Å and Ge by 0.34 Å.", "nearest_atoms_Å": ["B 1.44 0.27 0.88", "O -1.23 -0.08 -0.66", "Ge -0.54 -0.89 0.77", "O 1.94 1.49 0.77", "O 1.75 -0.81 1.63", "Ge 0.25 0.81 -1.06", "Ge 2.67 -0.65 3.20"]}, "Bader_charges_and_volumes_in_r²SCAN": "B +1.59 e and 5.2 Å³; O -1.23 e and 13.3 Å³", "elastic_dipole_eV": {"r²SCAN": [3.0, 0.5, 4.4, 2.6, 2.4, -1.1], "HSE06": [2.5, -0.8, 3.6, 3.4, 2.8, -1.5], "PBEsol": [2.5, 0.9, 3.9, 2.3, 1.8, -1.0]}, "relaxation_volume_Å3": {"r²SCAN": 8.8, "HSE06": 6.0, "PBEsol": 9.2}, "relaxation_volume_with_the_Fermi_level_at_the_conduction_band_Å3": {"r²SCAN": 15.5, "HSE06": 15.0, "PBEsol": 14.2}}, "hop": {"largest_moves_between_its_ends": "Ge by (-0.8, -0.3, -0.9) Å, O by (0.9, -0.2, 0.3) Å and O by (-0.8, -0.2, -0.6) Å", "barrier_eV": {"r²SCAN": 2.75, "HSE06": 2.9, "PBEsol": 2.64}, "migration_dipole_eV": {"r²SCAN": [-1.0, -3.4, 4.4, 2.6, 2.4, -1.1], "HSE06": [-0.4, -3.7, 4.2, 3.4, 2.8, -1.5], "PBEsol": [-1.1, -2.7, 3.7, 2.3, 1.8, -1.0]}, "migration_volume_Å3": {"r²SCAN": -4.4, "HSE06": -3.7, "PBEsol": -4.2}, "slopes_of_the_barrier": {"meV_per_%_of_biaxial_strain": {"(0 0 1)": {"r²SCAN": 64, "HSE06": 60, "PBEsol": 54}}, "meV_per_%_of_strain_under_uniaxial_stress": {"[1 0 0]": {"r²SCAN": 6, "HSE06": -1, "PBEsol": 7}, "[1 1 0]": {"r²SCAN": 42, "HSE06": 49, "PBEsol": 35}, "[0 1 0]": {"r²SCAN": 18, "HSE06": 20, "PBEsol": 13}}}, "classical_rates_with_an_assumed_prefactor_of_1e13_per_s": {"at_400_°C": {"log10_of_hops_per_s": {"r²SCAN": -7.6, "HSE06": -8.7, "PBEsol": -6.7}, "factor_at_1_GPa_of_pressure": {"r²SCAN": 1.6, "HSE06": 1.5, "PBEsol": 1.6}, "range_of_the_methods_in_decades": 2.0}}}, "agreement_of_the_methods": "Each of the defect's volumes and slopes has 3 methods. Of the 8 that aren't close to zero, they agree on every sign, and their range is a median 22% of the largest size.", "series_in_r²SCAN": {"hydrostatic_pressure": {"volume_change_%": [-1.5, 0.0, 1.5], "pressure_GPa": [0.62, 0.0, -0.58], "lowest_form": {"mean_distance_from_B_to_its_3_nearest_O_Å": [1.379, 1.38, 1.381]}, "saddle": {"mean_distance_from_B_to_its_2_nearest_O_Å": [1.337, 1.338, 1.338]}, "barrier_eV": [2.73, 2.748, 2.763]}, "biaxial_strain_on_(0 0 1)": {"strain_%": [-2.0, -1.0, 0.0, 1.0, 2.0], "stress_GPa": [-1.6, -0.77, 0.0, 0.72, 1.4], "volume_change_per_unit_strain": 1.54, "lowest_form": {"mean_distance_from_B_to_its_3_nearest_O_Å": [1.379, 1.379, 1.38, 1.38, 1.381]}, "saddle": {"mean_distance_from_B_to_its_2_nearest_O_Å": [1.337, 1.337, 1.338, 1.338, 1.338]}, "barrier_eV": [2.616, 2.683, 2.748, 2.811, 2.873]}, "uniaxial_stress_along_[1 0 0]_unless_another_is_named": {"strain_%": [-1.0, 0.0, 1.0], "stress_GPa": [-0.51, 0.0, 0.51], "volume_change_per_unit_strain": 0.52, "lowest_form": {"direction": ["[0 1 0]", null, "[1 0 0]"], "mean_distance_from_B_to_its_3_nearest_O_Å": [1.379, 1.38, 1.381]}, "saddle": {"direction": ["[1 1 0]", null, "[1 0 0]"], "mean_distance_from_B_to_its_2_nearest_O_Å": [1.337, 1.338, 1.337]}, "barrier_eV": [2.748, 2.748, 2.796]}}, "run_times": ["r²SCAN relaxation and search for lower states of the perfect supercell, in the DFT code (126 atoms): 163 s on 8 vCPUs (AMD EPYC).", "r²SCAN relaxation and search for lower states, in the DFT code (127 atoms): 194 s on 8 vCPUs (Intel Xeon).", "r²SCAN relaxations and searches for lower states under strain of the perfect supercell, in the DFT code, 5 runs (126 atoms): 282 to 510 s each on 8 vCPUs (AMD EPYC).", "r²SCAN relaxations and searches for lower states under strain, in the DFT code (127 atoms): 965 s on 8 vCPUs (AMD EPYC).", "r²SCAN saddle search and search for lower states, in the DFT code (127 atoms): 855 s on 8 vCPUs (Intel Xeon).", "r²SCAN saddle searches and searches for lower states under strain, in the DFT code (127 atoms): 2,446 s on 8 vCPUs (Intel Xeon).", "HSE06 relaxation and search for lower states of the perfect supercell, in the DFT code (126 atoms): 28 s on one H200.", "HSE06 relaxation and search for lower states, in the DFT code (127 atoms): 24 s on one H200.", "HSE06 saddle search and search for lower states, in the DFT code (127 atoms): 34 s on one H200.", "PBEsol relaxation and search for lower states of the perfect supercell, in the DFT code (126 atoms): 83 s on 8 vCPUs (AMD EPYC).", "PBEsol relaxation and search for lower states, in the DFT code (127 atoms): 88 s on 8 vCPUs (AMD EPYC).", "PBEsol saddle search and search for lower states, in the DFT code (127 atoms): 158 s on 8 vCPUs (Intel Xeon)."]}